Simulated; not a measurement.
{"formula": "Zr4CuZn", "space_group": "P4/mcc", "property": "orbital make-up of the electronic states", "method": {"name": "r²SCAN, with Löwdin's projections of the states", "program": "our DFT code", "known_error": "In our tests on 61 crystals, our DFT code and VASP agreed within 0.05 eV on a centre and 1 point on a share nine times in ten, but another choice of orbitals often changes a share by 10 to 60% of itself, and typically moves a centre by 0.1 eV, or by 0.3 for an early metal's d and 0.7 for a metal's p."}, "notes": ["Our DFT code projects the states on free atoms' orbitals, made orthogonal by Löwdin's method, and our own script averages over energy, so counts and shares are approximate.", "A shell's centre is the mean energy of the middle 80% of its filled states, over all its element's atoms, and its marks are the means around their 10% and 90% points. Its count includes its share of the bonds, so a formally empty shell has one too.", "In our tests against measurement (in arXiv:1505.05245 and arXiv:2007.11150), r²SCAN put the d states of Zn and Cd 1.6 to 3.2 eV too high.", "Energies are from the Fermi level, and states are counted down to −12 eV, or −17 for Zr 4d and Zn 3d. A shell may have gaps between its marks, so its centre is a mean and needn't be a level. Weight in a distant band can pull a mark far out, and the centre too.", "Densities of states are of both spins, and are converged to about 5%, except beside narrow peaks and in dips. Those at the Fermi level are averaged over about 0.1 eV, so beside a steep edge they take in its tail.", "The rest of the states lies in shells that aren't named, such as most elements' outer s, or in no orbital, as between the atoms. Most metals' empty p shells aren't projected on, so their neighbours' counts and shares take in part of that weight."], "structure": {"cell": {"a": 6.896, "c": 4.919}, "sites": [["Zr", "8m", 0.1518, 0.3419, 0], ["Cu", "2a", 0, 0, 0.25], ["Zn", "2c", 0.5, 0.5, 0.25]], "relaxed_in": "r²SCAN", "starting_structure": "a calculated one from the Alexandria database"}, "values": {"filled_shells": {"Zr 4d": {"electrons_per_atom": 3.2, "centre_eV": -1.26, "lower_mark_eV": -3.6, "upper_mark_eV": -0.2}, "Cu 3d": {"electrons_per_atom": 9.6, "centre_eV": -3.46, "lower_mark_eV": -4.0, "upper_mark_eV": -2.4}, "Zn 3d": {"electrons_per_atom": 9.9, "centre_eV": -7.25, "lower_mark_eV": -7.7, "upper_mark_eV": -6.9}}, "states_at_the_fermi_level_per_eV_per_atom": 1.19, "mean_states_per_eV_per_atom_in_ranges_from_the_fermi_level": {"−1.5 to 0 eV": 1.18, "−0.3 to 0 eV": 1.41, "0 to 0.3 eV": 0.93, "0 to 1.5 eV": 0.85}, "shares_at_the_fermi_level_percent": {"Zr 4d": 77, "Cu 3d": 3, "the rest": 19}, "states_at_the_fermi_level_per_eV_per_atom_of_its_element": {"Zr 4d": 1.39, "Cu 3d": 0.19, "Zn 3d": 0.025}}, "ground_state": {"method": "r²SCAN", "program": "our DFT code", "energy_above_hull_meV_per_atom": 21, "magnetic_order": "none"}, "notes_on_the_results": {"notes": ["Within 1.5 eV of the Fermi level the density of states, per eV and atom and averaged over about 0.1 eV, is highest (1.49) at −0.15 eV. It stays above half of that from −1.38 to +0.38 eV. Within 1.5 eV of the Fermi level it is lowest (0.53) at +0.60 eV.", "The remaining notes are on the crystal's structure and ground state.", "Another structure of this formula, one from OQMD in space group P4/mmm, lies 10 meV per atom below the crystal."]}, "run_times": {"this_property": ["Our DFT code, r²SCAN single point with density of states (12 atoms, 175 k-points, 1,400-point k-mesh for the density of states): 43 s on 16 vCPUs (Intel Xeon)."]}}